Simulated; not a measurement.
{"formula": "Tl3Y2NpTe6", "space_group": "C2/m", "property": "magnetic ground state among collinear orders", "method": {"name": "r²SCAN+rVV10", "program": "dft", "known_error": "On compounds of Ce, Yb and the actinides in our tests, it told rightly whether a magnet has a net moment or is an antiferromagnet in 29 of 41, and gave moments to 30 of 43 that have no magnetic order."}, "notes": ["The moments are spins alone, and a site's is that within a sphere whose radius is about 0.4 of its atom's shortest bond.", "The values with spin–orbit coupling rest on a further run, with no atom moved and the spins started along c. All the others leave it out. A small change in an actinide's spin doesn't show that the coupling matters little.", "A partly filled 5f shell has several states in r²SCAN, and a calculation can end in one that is up to 0.1 eV per atom above the lowest, with another gap and another ranking of the magnetic orders.", "The moments on neptunium are the spins alone, without the orbital moment, which opposes the spin and is usually as large or larger. The real moments on neptunium, and their order, may be quite different, or they may vanish.", "With moments on an open 5f shell, the gap in r²SCAN+rVV10 was typically one to two thirds of HSE06's in our tests, both without spin–orbit coupling, which may narrow them.", "With spin–orbit coupling a gap in r²SCAN+rVV10 is usually too narrow, so it needn't be nearer the real one than the gap without."], "caution": "Some of these results are doubtful; see the notes after them.", "values": {"magnetic_order": "antiferromagnetic", "kind_of_order_is_decided_in_this_method": false, "net_moment_μB_per_formula_unit": 0.0, "site_moments_μB": {"Np": [3.82, -3.82]}, "with_spin_orbit": {"sizes_of_spin_moments_μB": {"Np": 3.7}}, "without_it_on_the_same_k_points": {"sizes_of_spin_moments_μB": {"Np": 3.82}}}, "structure": {"cell": {"a": 7.72, "b": 13.366, "c": 8.462, "beta": 107.7}, "sites": [["Tl", "2a", 0, 0, 0], ["Tl", "4g", 0, 0.3358, 0], ["Y", "4h", 0, 0.167, 0.5], ["Np", "2d", 0, 0.5, 0.5], ["Te", "4i", 0.2321, 0, 0.7159], ["Te", "8j", 0.2426, 0.3302, 0.718]], "relaxed_in": "r²SCAN+rVV10", "starting_structure": "a calculated one from the Alexandria database"}, "ground_state": {"method": "r²SCAN+rVV10", "program": "dft", "energy_above_hull_meV_per_atom": 2}, "notes_on_the_results": {"notes": ["By their coarse meshes of k-points, the list's energies can be several meV off.", "The magnetic order is undecided, since the lowest states are too close to rank with confidence. One of them has a net moment of 4.0 μB per formula unit, and the values are for another. Spins are parallel out to 7.72 Å, and opposed in all of the Np–Np pairs at 8.46 Å and in all at 9.56 Å. The spins form alternating (001) layers, 8.1 Å apart. With its spins parallel, the net moment is 4.00 μB per formula unit, which counts the spin outside the spheres too.", "This is the lowest state found from six collinear starts. The list's distances and energies, per Np, are from rougher runs with fewer k-points, on the structure relaxed from parallel spins. With the full k-points, and relaxed only where that promised a gain, this state lies 0.4 meV per Np below parallel spins. Relaxing this order promised next to no gain, so its structure is the one to which the parallel start relaxed. The list leaves out further states, from 0.0 up.", "The ground state's band edges weren't searched for again with spin–orbit coupling, so its gap with that may be too wide."]}}